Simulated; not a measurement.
{"formula": "RbSnSe2S", "space_group": "P-1", "property": "lattice thermal conductivity", "of": {"temperature_K": 300}, "method": {"name": "the phonons' Boltzmann equation with three-phonon, four-phonon and isotope scattering, and wave-like tunnelling between branches, on forces from r²SCAN+rVV10", "program": "The DFT code, phono3py 4.13 and FourPhonon 1.3, with our own scripts for the force constants", "known_error": "In our test of r²SCAN near 300 K on 7 crystals with such strongly damped phonons, it was typically a factor of 1.4 from the measured value, and mostly too low."}, "notes": ["Se and S are ordered here on sites with like surroundings, over which a real sample may mix them at random. The conductivity is the ordered model's. Scattering by disorder is left out, so the disordered alloy's may be several times lower, above all where it mixes unlike masses.", "The conductivity is a mean over directions, for the perfect lattice as it is at 0 K, whether or not that survives to this temperature.", "The force constants were fitted to the forces in 142 randomly displaced supercells, with Born charges found by perturbation theory with r²SCAN.", "The strongest bonds set the cubic forces' share, which says little of a loosely held atom.", "The carriers' medians are weighted by the heat that each mode carries, and that of the free path needn't be the product of the other two. These medians follow whichever modes still carry the heat, so more scattering can raise them.", "The carriers' speed along a direction is only its part that way, and the figures that name no direction are of the mean.", "Branches are counted from the lowest at each wavevector.", "The phonons' mesh has 891 wavevectors, and a listed mode's share of the heat is that of all its equivalent wavevectors together. The modes nearest Γ also stand for the longer waves that the mesh misses, so their shares, and those of the lowest frequencies, depend on the mesh. The four-phonon rates are sampled at random, so the lifetime and share of a mode that is scattered mostly that way can be far off.", "Tunnelling between branches is in the conductivity, and is left out of the shares of the heat and of the medians.", "An element's sites are numbered in the order in which the structure lists them.", "Wavevectors q are in the reciprocal axes of the conventional cell.", "The values leave out spin–orbit coupling.", "The remaining notes are on the crystal's structure and ground state.", "The gap in r²SCAN+rVV10 is typically 20 to 30% too narrow, by our tests."], "caution": "Some of these results are doubtful; see the notes after them.", "structure": {"cell": {"a": 6.879, "b": 6.612, "c": 8.004, "alpha": 93.5, "beta": 115.84, "gamma": 109.03}, "sites": [["Rb", "2i", 0.2483, 0.1803, 0.3806], ["Sn", "2i", 0.2216, 0.5214, 0.93], ["Se", "2i", 0.1874, 0.6366, 0.6155], ["Se", "2i", 0.3236, 0.1854, 0.9421], ["S", "2i", 0.2264, 0.6768, 0.2157]], "relaxed_in": "r²SCAN+rVV10", "starting_structure": "a calculated one from the Open Quantum Materials Database"}, "values": {"conductivity_W_per_m_K": 0.69, "conductivity_by_axis_W_per_m_K": {"a": 1.0, "b": 0.42, "c": 0.72}, "principal_conductivities_W_per_m_K": [0.36, 0.69, 1.0], "isotopically_pure_conductivity_W_per_m_K": 0.69, "conductivity_in_100_nm_grains_W_per_m_K": 0.58, "conductivity_by_axis_within_one_100_nm_grain_W_per_m_K": {"a": 0.88, "b": 0.36, "c": 0.61}, "frequency_below_which_heat_is_carried_in_100_nm_grains_cm-1": {"50%": 30, "90%": 148}, "percent_of_heat_by_the_lowest_three_branches_in_100_nm_grains": 62, "lattice_thermal_diffusivity_mm2_per_s": 0.52, "isochoric_heat_capacity_MJ_per_m3_K": 1.31, "heat_carriers": {"median_free_path_nm": 10, "median_speed_km_per_s": 1.5, "median_lifetime_ps": 5.8, "percent_of_heat_capacity_that_carries_half_the_heat": 0.93}, "heat_carriers_along_the_best_direction": {"median_speed_km_per_s": 1.2, "median_lifetime_ps": 4.9, "percent_of_heat_capacity_that_carries_half_the_heat": 0.91}, "heat_carriers_along_the_worst_direction": {"median_speed_km_per_s": 0.97, "median_lifetime_ps": 9.5, "percent_of_heat_capacity_that_carries_half_the_heat": 0.33}, "frequency_below_which_heat_is_carried_cm-1": {"50%": 25, "90%": 132}, "percent_of_heat_by_frequency_cm-1": {"0 to 25": 49, "25 to 50": 24, "50 to 75": 11, "75 to 100": 3, "100 to 125": 2, "125 to 150": 3, "150 to 175": 1, "175 to 200": 1, "200 to 225": 1, "over 225": 4}, "percent_of_heat_by_branch": {"1": 24, "2": 22, "3": 22, "4": 2, "5": 2, "6": 3, "7 to 30": 24}, "modes_that_carry_the_most_heat": [{"branch": 3, "at": "q = (0, 0, 1/9)", "equivalent_wavevectors": 2, "frequency_cm-1": 17, "speed_km_per_s": 3.1, "lifetime_ps": 24, "percent_of_heat": 2.3}, {"branch": 3, "at": "q = (1/9, −1/11, 0)", "equivalent_wavevectors": 2, "frequency_cm-1": 22, "speed_km_per_s": 3.5, "lifetime_ps": 16, "percent_of_heat": 2.0}, {"branch": 3, "at": "q = (1/9, 0, −1/9)", "equivalent_wavevectors": 2, "frequency_cm-1": 24, "speed_km_per_s": 3.8, "lifetime_ps": 13, "percent_of_heat": 2.0}, {"branch": 1, "at": "q = (0, 1/11, 0)", "equivalent_wavevectors": 2, "frequency_cm-1": 5, "speed_km_per_s": 1.7, "lifetime_ps": 77, "percent_of_heat": 1.9}, {"branch": 3, "at": "q = (0, 1/11, −1/9)", "equivalent_wavevectors": 2, "frequency_cm-1": 17, "speed_km_per_s": 2.9, "lifetime_ps": 24, "percent_of_heat": 1.8}, {"branch": 2, "at": "q = (1/9, 0, −1/9)", "equivalent_wavevectors": 2, "frequency_cm-1": 12, "speed_km_per_s": 2.1, "lifetime_ps": 38, "percent_of_heat": 1.8}, {"branch": 2, "at": "q = (0, 0, 1/9)", "equivalent_wavevectors": 2, "frequency_cm-1": 12, "speed_km_per_s": 2.2, "lifetime_ps": 36, "percent_of_heat": 1.6}, {"branch": 3, "at": "q = (0, 1/11, 0)", "equivalent_wavevectors": 2, "frequency_cm-1": 12, "speed_km_per_s": 2.6, "lifetime_ps": 24, "percent_of_heat": 1.5}], "heat_capacity_weighted_anharmonic_linewidth_percent_of_frequency": 4.9, "cubic_forces_at_classical_thermal_displacements_percent_of_harmonic": 20, "four_phonon_percent_of_heat_carrying_phonons_scattering": 18, "tunnelling_percent_of_conductivity": 19}, "ground_state": {"method": "r²SCAN+rVV10", "program": "dft", "energy_above_hull_meV_per_atom": 2, "magnetic_order": "none"}, "notes_on_the_results": {"notes": ["The direction of the lowest principal value lies 17° from the normal to a and c.", "The conductivity would be 20% higher without four-phonon scattering, and unchanged in the relaxation-time approximation.", "Our own correction for the longest sound waves, which phono3py's mesh samples poorly, gives 11% of the conductivity.", "The grains' walls are taken to scatter every phonon. The conductivity in grains includes 0.13 W/(m K) of tunnelling, which was calculated again with the walls' scattering added to the modes' widths. The values by axis within one grain include tunnelling.", "Tunnelling isn't calculated again for the mean values without four-phonon scattering and with one isotope of each element, but is held at 0.13 W/(m K).", "By the fitted force constants, the lowest optical mode at Γ is 39 cm⁻¹, with 53% of its kinetic energy on Rb and 35% on Se (18% on Se1 and 17% on Se2); and the lowest mode of the waves that double the cell, at q = (0, 1/2, 0), is 18 cm⁻¹, moving the atoms mostly along c, with 50% of its kinetic energy on Se (30% on Se2 and 20% on Se1), 31% on Sn and 12% on Rb. Under 40 cm⁻¹ the fit can be off by tens of cm⁻¹, and can hide a weak instability. A mode can be low because its atoms are heavy, so these shares needn't show which atom is held most loosely.", "At 300 K its phonons are strongly damped. Heat then also shifts their frequencies, which is left out, and can change the value by a third or more.", "A separate calculation of its harmonic spectrum, by frozen waves, found no imaginary mode at its own wavevectors."]}, "run_times": {"this_property": ["Drawing of randomly displaced supercells: 1 s on 4 vCPUs (Intel Xeon).", "r²SCAN+rVV10 single point, 128 runs: from 5 s (50 atoms, 4 k-points) to 71 s (50 atoms, 6 k-points) on 16 vCPUs, summing to 36 min.", "r²SCAN+rVV10 single point, 18 runs (30 atoms, 6 k-points): 34 to 70 s each on 4 vCPUs (Intel Xeon), summing to 13 min.", "r²SCAN DFPT permittivity and Born charges with their ground state (10 atoms, 48 k-points, further k-points of its own for the field's response): 95 s on 16 vCPUs (Intel Xeon).", "phono3py and FourPhonon, phonon Boltzmann transport with three-phonon scattering and randomly sampled four-phonon processes, after a fit of force constants to given forces (10 atoms, 891 three-phonon q-points): 6.8 min on 16 vCPUs (Intel Xeon).", "Together these used 13 vCPU-hours."]}}